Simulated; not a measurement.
{"formula": "Cu2HgI2Cl2", "space_group": "P2", "property": "orbital make-up of the electronic states", "method": {"name": "r²SCAN+rVV10, with Löwdin's projections of the states", "program": "our DFT code", "known_error": "In our tests on 61 crystals, our DFT code and VASP agreed within 0.05 eV on a centre and 1 point on a share nine times in ten, but another choice of orbitals often changes a share by 10 to 60% of itself, and typically moves a centre by 0.1 eV, or by 0.3 for an early metal's d and 0.7 for a metal's p."}, "notes": ["Our DFT code projects the states on free atoms' orbitals, made orthogonal by Löwdin's method, and our own script averages over energy, so counts and shares are approximate.", "A shell's centre is the mean energy of the middle 80% of its filled states, over all its element's atoms, and its marks are the means around their 10% and 90% points. Its count includes its share of the bonds, so a formally empty shell has one too.", "Energies are from the valence-band top, and states are counted down to −12 eV, or −17 for Hg 5d, I 5p and Cl 3p. A shell may have gaps between its marks, so its centre is a mean and needn't be a level. Weight in a distant band can pull a mark far out, and the centre too.", "The shares of the highest filled and the lowest empty state are means over any states that are degenerate with them. Those within 0.3 eV can differ, since a flatter band nearby can outweigh that state.", "These states are calculated without spin–orbit coupling, which would split Hg 5d and I 5p.", "The remaining notes are on the crystal's structure and ground state.", "r²SCAN binds monovalent Cu in halides too weakly against divalent Cu and the metal, by 0.3 to 0.5 eV for each Cu atom in our tests against measurement. So it makes the real CuCl, CuBr and CuI unstable, and halides with less Cu too stable.", "r²SCAN+rVV10 puts Cu's and Ag's filled d levels too high, so such a compound's gap is typically 1 to 2 eV too narrow, and can close."], "caution": "Some of these results are doubtful; see the notes after them.", "structure": {"cell": {"a": 5.84, "b": 5.281, "c": 6.29, "beta": 95.84}, "sites": [["Cu", "1a", 0, 0, 0], ["Cu", "1c", 0.5, 0.6031, 0], ["Hg", "1b", 0, 0.4696, 0.5], ["I", "2e", 0.2959, 0.2788, 0.2328], ["Cl", "2e", 0.2284, 0.8084, 0.7733]], "relaxed_in": "r²SCAN+rVV10", "starting_structure": "a calculated one from the Open Quantum Materials Database"}, "values": {"filled_shells": {"Cu 3d": {"electrons_per_atom": 9.8, "centre_eV": -1.15, "lower_mark_eV": -3.1, "upper_mark_eV": -0.4}, "Hg 5d": {"electrons_per_atom": 10.0, "centre_eV": -7.3, "lower_mark_eV": -7.6, "upper_mark_eV": -6.0}, "I 5p": {"electrons_per_atom": 5.4, "centre_eV": -3.31, "lower_mark_eV": -5.6, "upper_mark_eV": -0.9}, "Cl 3p": {"electrons_per_atom": 5.6, "centre_eV": -4.22, "lower_mark_eV": -5.8, "upper_mark_eV": -1.6}}, "shares_within_0.3_eV_of_the_valence_band_top_percent": {"Cu 3d": 66, "I 5p": 19, "Cl 3p": 13, "the rest": 2}, "shares_within_0.3_eV_of_the_conduction_band_bottom_percent": {"I 5p": 27, "Cu 3d": 10, "Cl 3p": 7, "Hg 5d": 1, "the rest": 55}, "shares_of_the_highest_filled_state_percent": {"Cu 3d": 63, "I 5p": 19, "Cl 3p": 17, "Hg 5d": 1, "the rest": 1}, "shares_of_the_lowest_empty_state_percent": {"I 5p": 23, "Cu 3d": 14, "Cl 3p": 5, "Hg 5d": 1, "the rest": 57}}, "ground_state": {"method": "r²SCAN+rVV10", "program": "our DFT code", "energy_above_hull_meV_per_atom": 41, "magnetic_order": "none"}, "notes_on_the_results": {"notes": ["The rest of the states lies in shells that aren't named, such as most elements' outer s, or in no orbital, as between the atoms. At the conduction-band bottom it is so large that the named shells are a poor description. Most metals' empty p shells aren't projected on, so their neighbours' counts and shares take in part of that weight."]}, "run_times": {"this_property": ["Our DFT code, r²SCAN+rVV10 single point with density of states (7 atoms, 150 k-points, 990-point k-mesh for the density of states): 43 s on 16 vCPUs (Intel Xeon)."]}}